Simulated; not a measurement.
{"formula": "Zr3Au4", "space_group": "I4/mmm", "property": "optical response and colour of a metal", "method": {"name": "r²SCAN", "program": "dft", "known_error": "In our tests on 21 metals, its reflectance near 633 nm missed the measured one by 4 percentage points in the median, but by 19 to 28 in copper, TiN and AuAl₂, and in an earlier test by 38 in VN."}, "notes": ["The spectrum is that of independent particles, without local fields or spin–orbit coupling. The free electrons' damping isn't calculated, but taken as 0.1 eV. The transitions between bands are smeared by 0.1 eV, and their lifetimes, which would smooth peaks and dips, are left out.", "A reflectance is a flat surface's at normal incidence, and the colour is that of its mirror reflection in daylight. They and ε are means over polarisations. The film is free-standing and has that mean ε, and the sunlight is AM1.5G. The sphere is far smaller than the wavelength, and a value for a range is a mean over photon energy.", "r²SCAN puts the filled d bands of Au too high, so any transitions from them begin too low, in a true metal by some tenths of an eV.", "The lowest plasmon is taken as the first energy at which ε₁ rises through zero with an ε₂ under 2, or under 5 if that zero is sharp. The strongest peak of energy loss can lie far higher. Over 8 eV ε₁ often grazes zero, so the plasmon can be many eV wide, and another zero could have counted. Its energy hasn't been tested against measurement."], "values": {"unscreened_plasma_energy_of_free_electrons_eV": 3.46, "least_unscreened_plasma_energy_over_polarisations_eV": 1.81, "polarisation_of_plasmon_and_onset": "across c", "lowest_plasmon_eV": 12.63, "interband_onset_eV": null, "reflectance_percent": {"450 nm": 52, "550 nm": 54, "633 nm": 50, "650 nm": 50}, "permittivity_at_633_nm": {"ε1": 11, "ε2": 21}, "interband_ε2": {"0.5 eV": 30, "0.75 eV": 18, "1 eV": 20, "1.25 eV": 23, "1.5 eV": 19, "2 eV": 22, "3 eV": 15, "5 eV": 13}, "colour_CIELAB": {"L*": 78, "a*": -1, "b*": 0, "C*": 1}, "sunlight_absorbed_by_an_opaque_piece_percent": 48, "daylight_through_a_10_nm_film_percent": 19, "width_of_hyperbolic_range_eV": 0.0, "absorption_of_a_small_sphere_in_water_um2_per_um3": {"400 to 700 nm": 12, "700 to 1350 nm": 4.8}, "mean_interband_ε2_from_800_to_2500_nm": 21}, "structure": {"cell": {"a": 3.556, "c": 21.497}, "sites": [["Zr", "2a", 0, 0, 0], ["Zr", "4e", 0, 0, 0.2943], ["Au", "4e", 0, 0, 0.1392], ["Au", "4e", 0, 0, 0.4322]], "relaxed_in": "r²SCAN", "starting_structure": "a calculated one from the Alexandria database"}, "ground_state": {"method": "r²SCAN", "program": "dft", "energy_above_hull_meV_per_atom": 19, "magnetic_order": "none"}, "notes_on_the_results": {"notes": ["The free electrons' plasma energy is 3.46 eV (4.0 across c and 1.8 along c). The plasmon is given for light polarised across c, where the crystal conducts best. That polarisation's ε₁ first rises through zero at 0.92 eV, but with an ε₂ of 19 that is too damped to count as a plasmon. The lowest zero that is sharp, or has little loss, is the plasmon at 12.63 eV.", "Up to 8 eV, the mean ε₂ of the transitions between bands has local peaks of 26 at 2.2 eV and 13 at 5.0 eV. For light polarised across c, the ε₂ of the transitions between bands is already over 1 at 0.3 eV, the lowest energy that is looked at, so no onset is given. A clear window, in which it stays under 1 just above the plasmon, is looked for only where the plasmon lies under 5 eV.", "At 633 nm, depending on the polarisation, it reflects 51% across c and 48% along c, a contrast of 3 points.", "Between 0.5 and 5 eV, a small sphere of it in water absorbs with its most prominent peak at 3.66 eV, where its cross-section for each volume is 36 μm² per μm³ and ε is −1.7 + 7.2i for the polarisation that absorbs most. The sphere's plasmon needs ε₁ near −3.5 and a small ε₂.", "From 2.62 eV to 3.14 eV, ε₁ is negative for one polarisation and positive for another, and that is the widest of several such stretches. But to count as hyperbolic it has to be larger in size than ε₂ in both, and no such range is 0.05 eV wide. Within that stretch it comes nearest at 2.96 eV, where ε is −1.2 + 15i across c and 1.5 + 17i along c."]}, "run_times": {"this_property": ["r²SCAN single point with independent-particle optics (7 atoms, 576 k-points, 112 bands, k·p interpolation between the k-points): 65 s on 4 vCPUs (AMD EPYC)."]}}